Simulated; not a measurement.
{"solid": "Ir3Si", "about": "A crystal that was tested as a rival to conductors in their atomic layer deposition. It may be unstable, or no solid at these temperatures. It was relaxed from a database's structure, with no shaking. No other forms were searched, so this needn't be the lowest or the usual one.", "method": "Plane-wave PAW DFT, with no Hubbard U or spin–orbit coupling. rev-vdW-DF2 made the structures, and the other functionals are single points on those. Each energy had a search for lower electronic states, and is extrapolated to no smearing. optB88-vdW is close kin to rev-vdW-DF2, so their agreement shows little, and RPBE has no dispersion, which leaves layered and molecular crystals strained or unbound. Every functional's thermal terms come from rev-vdW-DF2's harmonic phonons (by phonopy), at a fixed volume, with no electronic, magnetic or configurational entropy. Melting, sublimation and other changes of phase are ignored.", "lab_check": "Against 26 measured enthalpies of formation of silicides and aluminides, the mean absolute error was 0.032 eV an atom (5.9% of the mean size) in rev-vdW-DF2, 0.046 (8.6%) in r²SCAN+rVV10, 0.049 (9.1%) in optB88-vdW and 0.026 (4.8%) in RPBE. In rev-vdW-DF2, 226 differences between them of over 0.1 eV an atom (0.29 on average) were 15% off, and 100% had the right sign. So rev-vdW-DF2 met our pass mark (0.07 eV an atom and 15%, with differences under 50% off and 85% right in sign). Other solids weren't checked.", "formation_in_eV_an_atom": {"from": "solid Ir and solid Si", "static_energy": {"rev-vdW-DF2": -0.35, "r²SCAN+rVV10": -0.395, "optB88-vdW": -0.314, "RPBE": -0.366}, "agreement_on_that": "The methods agree on the sign, and range over 0.08 eV an atom, or 23% of their mean.", "enthalpy_at_298_K": {"rev-vdW-DF2": -0.351, "r²SCAN+rVV10": -0.395, "optB88-vdW": -0.315, "RPBE": -0.366}, "free_energy_at_200_°C": {"rev-vdW-DF2": -0.352, "r²SCAN+rVV10": -0.397, "optB88-vdW": -0.316, "RPBE": -0.368}, "free_energy_at_300_°C": {"rev-vdW-DF2": -0.353, "r²SCAN+rVV10": -0.397, "optB88-vdW": -0.317, "RPBE": -0.368}, "free_energy_at_400_°C": {"rev-vdW-DF2": -0.353, "r²SCAN+rVV10": -0.397, "optB88-vdW": -0.317, "RPBE": -0.369}}, "in_rev-vdW-DF2": {"space_group": "I4/mcm (140)", "volume_in_Å³_an_atom": 13.89, "shortest_distances_in_Å": {"Ir–Ir": 2.721, "Ir–Si": 2.429}, "structure": {"cell": {"a_Å": 5.471, "b_Å": 5.471, "c_Å": 5.471, "alpha": 122.491, "beta": 122.491, "gamma": 85.737}, "fractional_positions": "Si 0.7500 0.2500 0.5000; Si 0.2500 0.7500 0.5000; Ir 0.7500 0.7500 0.0000; Ir 0.2500 0.2500 0.0000; Ir 0.6843 0.8157 0.5000; Ir 0.8157 0.3157 0.1314; Ir 0.1843 0.6843 0.8686; Ir 0.3157 0.1843 0.5000"}, "phonons": {"atoms_in_the_supercell": 40, "highest_in_cm⁻¹_with_no_LO–TO_splitting": 432, "zero_point_energy_in_eV_an_atom": 0.034, "entropy_at_298_K_in_J/K_a_mole_of_formula_units": 130.0}}, "run_times": ["rev-vdW-DF2 relaxation of a crystal (8 atoms): 10 s on 16 vCPUs (AMD EPYC).", "rev-vdW-DF2 single point, with a search for lower electronic states (8 atoms): 21 s on 16 vCPUs (AMD EPYC).", "r²SCAN+rVV10 single point, with a search for lower electronic states (8 atoms): 31 s on 16 vCPUs (AMD EPYC).", "optB88-vdW single point, with a search for lower electronic states (8 atoms): 16 s on 16 vCPUs (AMD EPYC).", "RPBE single point, with a search for lower electronic states (8 atoms): 15 s on 16 vCPUs (AMD EPYC).", "rev-vdW-DF2 forces for phonopy's finite displacements, in the DFT code (40 atoms): 88 s on 16 vCPUs (AMD EPYC)."]}